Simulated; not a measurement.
{"formula": "Mg2Al17", "space_group": "R-3m", "property": "Raman spectrum", "method": {"name": "harmonic modes at Γ, from force constants by perturbation theory in r²SCAN", "program": "The DFT code, with our own scripts for the modes and their symmetries", "known_error": "In our tests on 8 metals, half of 23 measured Raman lines were met within 2.1%, but three were 13 to 15% off."}, "notes": ["The lines' areas aren't calculated.", "The k-points can move a metal's low modes far: in our tests a denser mesh raised one by half in one metal, and made a large imaginary one real in another."], "caution": "Some of these results are doubtful; see the notes after them.", "structure": {"cell": {"a": 9.187, "c": 13.874}, "sites": [["Mg", "6c", 0, 0, 0.3781], ["Al", "6c", 0, 0, 0.0973], ["Al", "9d", 0.5, 0, 0.5], ["Al", "18f", 0.3107, 0, 0], ["Al", "18h", 0.1662, 0.8338, 0.4898]], "relaxed_in": "r²SCAN", "starting_structure": "a calculated one from the Alexandria database"}, "values": {"lines_allowed_by_symmetry": 13, "strongest_line_cm-1": null, "strongest_line_percent_of_area": null, "strongest_line_efficiency_1e-9_per_cm_per_sr": null, "total_efficiency_1e-9_per_cm_per_sr": null, "lines": [{"frequency_cm-1": 35, "symmetry": "Eg", "kinetic_energy_and_motion": "Al 99%"}, {"frequency_cm-1": 82, "symmetry": "A1g", "kinetic_energy_and_motion": "Al 88%"}, {"frequency_cm-1": 118, "symmetry": "A1g", "kinetic_energy_and_motion": "Mg 85%"}, {"frequency_cm-1": 231, "symmetry": "A1g", "kinetic_energy_and_motion": "Al 100%"}, {"frequency_cm-1": 246, "symmetry": "Eg", "kinetic_energy_and_motion": "Al 95%"}, {"frequency_cm-1": 252, "symmetry": "A1g", "kinetic_energy_and_motion": "Al 99%"}, {"frequency_cm-1": 272, "symmetry": "A1g", "kinetic_energy_and_motion": "Al 100%"}, {"frequency_cm-1": 278, "symmetry": "Eg", "kinetic_energy_and_motion": "Al 99%"}, {"frequency_cm-1": 370, "symmetry": "Eg", "kinetic_energy_and_motion": "Al 100%"}], "other_lines_cm-1": [134, 156, 189, 200], "optical_modes_by_where_symmetry_allows_them": {"Raman": "5A1g + 8Eg", "infrared": "7A2u + 10Eu", "neither Raman nor infrared": "3A1u + 3A2g"}}, "ground_state": {"method": "r²SCAN", "program": "dft", "energy_above_hull_meV_per_atom": 104, "magnetic_order": "none"}, "notes_on_the_results": {"notes": ["Of the 13 lines, 9 are described in full.", "In r²SCAN the crystal has no gap, so any laser would be in resonance.", "A separate calculation of its harmonic spectrum, by frozen waves, found no imaginary mode at its own wavevectors."]}, "run_times": {"this_property": ["r²SCAN DFPT Γ-point phonons with their ground state (19 atoms, 7×7×7 k-mesh): 7.8 min on 16 vCPUs (AMD EPYC)."]}}